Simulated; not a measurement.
{"material": "amorphous Ti₀.₇Hf₀.₃O₂ on 4H-SiC", "family": "amorphous insulators on GaN and silicon carbide", "design": {"channel": "4H-SiC", "host": "Ti", "guest": "Hf", "share": 0.3, "nitrogen": 0}, "what": "one periodic stack of amorphous Ti₀.₇Hf₀.₃O₂ and 4H-SiC(0001), with two interfaces", "formula": "Hf10Ti23C120H24O78Si120", "method": "Quenched from the melt with the learned potential PET-MAD, and partly relaxed in r²SCAN with the channel's inner planes held. The barriers use this stack's line-up, HSE06 edges for the channel, and dielectric-dependent PBE0 edges for the vibrating glass. The channel is two mirrored halves, whose backs are capped with hydrogen and face each other across a gap.", "check_against_measurements": {"summary": "Barriers for holes were compared with 18 photoemission values from three groups, mostly of simple oxides on GaN. A change of insulator within one group's values was 0.63 eV off, against 1.03 eV for predicting no change, but among the metal oxides alone it was hardly better than predicting no change. Barriers for electrons failed the same check (1.6 eV off, no better than no change), and oxynitrides, the interface's own dipole and the other properties are unchecked.", "properties": {"barrier for holes": {"bar": "missed, with an error in a change of 0.63 eV, where 0.5 was allowed and predicting no change gives 1.03", "least_change_taken_as_resolved": "0.65 eV"}}, "failed": {"barrier for electrons": "an error in a change of 1.63 eV, against a bar of 0.50 and 1.60 for predicting no change"}}, "known_limit": "Against 12 measured cases on GaN and SiC, ten of this method's conduction edges were within about 0.8 eV, as often high as low. MgO's was about 3 eV too low, and that of an oxide of Al and Ti 1.5 eV too high. So a change in the barrier for electrons between insulators was no better than predicting none.", "caveats": ["By our own rule, a cell is partly crystallised if its cations' strongest Bragg peak is over half a perfect crystal's. Glassy ones have 0.15 to 0.4 of it, and some lie between.", "The hybrid's gaps of these glasses can miss those of real films by about 2 eV either way. Silica's is 9.9 eV against a measured 8.9 (Afanas'ev and Stesmans, 2000), and MgO's barriers on GaN are 2.3 eV for holes and 0.1 for electrons, against a measured 1.2 and 2.8 (Supardan and colleagues, 2019)."], "quench_ps": 13.8, "partly_crystallised": false, "strongest_bragg_peak_of_the_cations": 0.231, "barriers_ev": {"electrons": -0.319, "holes": 2.1}, "r2scan_gap_at_one_k_point_ev": 1.679, "largest_force_left_ev_angstrom": 0.438, "structure_from_learned_potential": {"lattice_angstrom": [[9.228, 5.328, 0.0], [-9.228, 5.328, 0.0], [0.0, 0.0, 43.355]], "sites_fractional": [["Si", 0.0009, 0.5027, 0.6335], ["Si", 0.1623, 0.8328, 0.634], ["Si", 0.9981, 0.0031, 0.6325], ["Si", 0.1624, 0.3337, 0.6314], ["Si", 0.3324, 0.6677, 0.6337], ["Si", 0.3308, 0.1702, 0.6319], ["Si", 0.4969, 0.5028, 0.631], ["Si", 0.6632, 0.8362, 0.6318], ["Si", 0.5025, 0.0042, 0.6336], ["Si", 0.6637, 0.3389, 0.6318], ["Si", 0.8309, 0.6704, 0.6317], ["Si", 0.8303, 0.1705, 0.6315], ["C", 0.1669, 0.6686, 0.6185], ["C", 0.332, 0.0012, 0.6197], ["C", 0.1635, 0.1676, 0.6172], ["C", 0.3298, 0.5012, 0.6177], ["C", 0.4969, 0.8347, 0.6181], ["C", 0.4966, 0.3354, 0.6169], ["C", 0.665, 0.6701, 0.6171], ["C", 0.8314, 0.0022, 0.6178], ["C", 0.6644, 0.1714, 0.6175], ["C", 0.8344, 0.5041, 0.6182], ["C", 0.9982, 0.8363, 0.618], ["C", 0.9977, 0.336, 0.6176], ["Si", 0.1669, 0.667, 0.5747], ["Si", 0.3331, 0.9998, 0.575], ["Si", 0.1659, 0.1666, 0.5739], ["Si", 0.3326, 0.5004, 0.5741], ["Si", 0.499, 0.8333, 0.5744], ["Si", 0.4992, 0.3334, 0.5738], ["Si", 0.6666, 0.6674, 0.5738], ["Si", 0.8331, 0.0002, 0.5742], ["Si", 0.666, 0.1675, 0.5742], ["Si", 0.834, 0.5007, 0.5744], ["Si", 0.9998, 0.8339, 0.5743], ["Si", 0.9995, 0.3341, 0.5741], ["C", 0.1667, 0.5, 0.5596], ["C", 0.3333, 0.8333, 0.5596], ["C", 0.1667, 1.0, 0.5596], ["C", 0.3333, 0.3333, 0.5596], ["C", 0.5, 0.6667, 0.5596], ["C", 0.5, 0.1667, 0.5596], ["C", 0.6667, 0.5, 0.5596], ["C", 0.8333, 0.8333, 0.5596], ["C", 0.6667, 1.0, 0.5596], ["C", 0.8333, 0.3333, 0.5596], ["C", 0.0, 0.6667, 0.5596], ["C", 0.0, 0.1667, 0.5596], ["Si", 0.1667, 0.5, 0.5159], ["Si", 0.3333, 0.8333, 0.5159], ["Si", 0.1667, 1.0, 0.5159], ["Si", 0.3333, 0.3333, 0.5159], ["Si", 0.5, 0.6667, 0.5159], ["Si", 0.5, 0.1667, 0.5159], ["Si", 0.6667, 0.5, 0.5159], ["Si", 0.8333, 0.8333, 0.5159], ["Si", 0.6667, 1.0, 0.5159], ["Si", 0.8333, 0.3333, 0.5159], ["Si", 0.0, 0.6667, 0.5159], ["Si", 0.0, 0.1667, 0.5159], ["C", 0.1667, 0.6667, 0.5014], ["C", 0.3333, 0.0, 0.5014], ["C", 0.1667, 0.1667, 0.5014], ["C", 0.3333, 0.5, 0.5014], ["C", 0.5, 0.8333, 0.5014], ["C", 0.5, 0.3333, 0.5014], ["C", 0.6667, 0.6667, 0.5014], ["C", 0.8333, 0.0, 0.5014], ["C", 0.6667, 0.1667, 0.5014], ["C", 0.8333, 0.5, 0.5014], ["C", 0.0, 0.8333, 0.5014], ["C", 0.0, 0.3333, 0.5014], ["Si", 0.1667, 0.6667, 0.4578], ["Si", 0.3333, 0.0, 0.4578], ["Si", 0.1667, 0.1667, 0.4578], ["Si", 0.3333, 0.5, 0.4578], ["Si", 0.5, 0.8333, 0.4578], ["Si", 0.5, 0.3333, 0.4578], ["Si", 0.6667, 0.6667, 0.4578], ["Si", 0.8333, 0.0, 0.4578], ["Si", 0.6667, 0.1667, 0.4578], ["Si", 0.8333, 0.5, 0.4578], ["Si", 0.0, 0.8333, 0.4578], ["Si", 0.0, 0.3333, 0.4578], ["C", 1.0, 0.5, 0.4435], ["C", 0.1667, 0.8333, 0.4435], ["C", 0.0, 0.0, 0.4435], ["C", 0.1667, 0.3333, 0.4435], ["C", 0.3333, 0.6667, 0.4435], ["C", 0.3333, 0.1667, 0.4435], ["C", 0.5, 0.5, 0.4435], ["C", 0.6667, 0.8333, 0.4435], ["C", 0.5, 1.0, 0.4435], ["C", 0.6667, 0.3333, 0.4435], ["C", 0.8333, 0.6667, 0.4435], ["C", 0.8333, 0.1667, 0.4435], ["Si", 1.0, 0.5, 0.3998], ["Si", 0.1667, 0.8333, 0.3998], ["Si", 0.0, 0.0, 0.3998], ["Si", 0.1667, 0.3333, 0.3998], ["Si", 0.3333, 0.6667, 0.3998], ["Si", 0.3333, 0.1667, 0.3998], ["Si", 0.5, 0.5, 0.3998], ["Si", 0.6667, 0.8333, 0.3998], ["Si", 0.5, 1.0, 0.3998], ["Si", 0.6667, 0.3333, 0.3998], ["Si", 0.8333, 0.6667, 0.3998], ["Si", 0.8333, 0.1667, 0.3998], ["C", 0.1667, 0.6667, 0.3852], ["C", 0.3333, 0.0, 0.3852], ["C", 0.1667, 0.1667, 0.3852], ["C", 0.3333, 0.5, 0.3852], ["C", 0.5, 0.8333, 0.3852], ["C", 0.5, 0.3333, 0.3852], ["C", 0.6667, 0.6667, 0.3852], ["C", 0.8333, 0.0, 0.3852], ["C", 0.6667, 0.1667, 0.3852], ["C", 0.8333, 0.5, 0.3852], ["C", 0.0, 0.8333, 0.3852], ["C", 0.0, 0.3333, 0.3852], ["H", 0.1667, 0.6667, 0.3606], ["H", 0.3333, 0.0, 0.3606], ["H", 0.1667, 0.1667, 0.3606], ["H", 0.3333, 0.5, 0.3606], ["H", 0.5, 0.8333, 0.3606], ["H", 0.5, 0.3333, 0.3606], ["H", 0.6667, 0.6667, 0.3606], ["H", 0.8333, 0.0, 0.3606], ["H", 0.6667, 0.1667, 0.3606], ["H", 0.8333, 0.5, 0.3606], ["H", 0.0, 0.8333, 0.3606], ["H", 0.0, 0.3333, 0.3606], ["Si", 0.0011, 0.5029, 0.9995], ["Si", 0.1688, 0.8337, 0.001], ["Si", 0.9999, 0.0005, 0.9984], ["Si", 0.1675, 0.3357, 0.9998], ["Si", 0.3315, 0.6666, 1.0], ["Si", 0.3289, 0.1669, 0.0015], ["Si", 0.499, 0.5056, 0.0006], ["Si", 0.6683, 0.8339, 0.9998], ["Si", 0.4972, 0.0026, 0.9967], ["Si", 0.6622, 0.3341, 0.0005], ["Si", 0.8293, 0.6669, 0.9998], ["Si", 0.8323, 0.1682, 0.0002], ["C", 0.1668, 0.6675, 0.0152], ["C", 0.3338, 0.0014, 0.0147], ["C", 0.1623, 0.1663, 0.0145], ["C", 0.3322, 0.5021, 0.0151], ["C", 0.5001, 0.8361, 0.0124], ["C", 0.4962, 0.3361, 0.0149], ["C", 0.6657, 0.6684, 0.0155], ["C", 0.8343, 0.0006, 0.0141], ["C", 0.6637, 0.1663, 0.0138], ["C", 0.8326, 0.5009, 0.0136], ["C", 0.9997, 0.8341, 0.0135], ["C", 0.9998, 0.3355, 0.0139], ["Si", 0.1667, 0.6666, 0.0583], ["Si", 0.3341, 0.0002, 0.058], ["Si", 0.1654, 0.1663, 0.058], ["Si", 0.3332, 0.5005, 0.0582], ["Si", 0.5001, 0.8343, 0.0571], ["Si", 0.4993, 0.334, 0.0582], ["Si", 0.6664, 0.667, 0.0584], ["Si", 0.8338, 0.9999, 0.0578], ["Si", 0.6655, 0.166, 0.0576], ["Si", 0.8334, 0.5002, 0.0577], ["Si", 0.9999, 0.8337, 0.0576], ["Si", 0.0001, 0.3339, 0.0577], ["C", 0.1667, 0.5, 0.0725], ["C", 0.3333, 0.8333, 0.0725], ["C", 0.1667, 1.0, 0.0725], ["C", 0.3333, 0.3333, 0.0725], ["C", 0.5, 0.6667, 0.0725], ["C", 0.5, 0.1667, 0.0725], ["C", 0.6667, 0.5, 0.0725], ["C", 0.8333, 0.8333, 0.0725], ["C", 0.6667, 1.0, 0.0725], ["C", 0.8333, 0.3333, 0.0725], ["C", 0.0, 0.6667, 0.0725], ["C", 0.0, 0.1667, 0.0725], ["Si", 0.1667, 0.5, 0.1162], ["Si", 0.3333, 0.8333, 0.1162], ["Si", 0.1667, 1.0, 0.1162], ["Si", 0.3333, 0.3333, 0.1162], ["Si", 0.5, 0.6667, 0.1162], ["Si", 0.5, 0.1667, 0.1162], ["Si", 0.6667, 0.5, 0.1162], ["Si", 0.8333, 0.8333, 0.1162], ["Si", 0.6667, 1.0, 0.1162], ["Si", 0.8333, 0.3333, 0.1162], ["Si", 0.0, 0.6667, 0.1162], ["Si", 0.0, 0.1667, 0.1162], ["C", 0.1667, 0.6667, 0.1307], ["C", 0.3333, 0.0, 0.1307], ["C", 0.1667, 0.1667, 0.1307], ["C", 0.3333, 0.5, 0.1307], ["C", 0.5, 0.8333, 0.1307], ["C", 0.5, 0.3333, 0.1307], ["C", 0.6667, 0.6667, 0.1307], ["C", 0.8333, 0.0, 0.1307], ["C", 0.6667, 0.1667, 0.1307], ["C", 0.8333, 0.5, 0.1307], ["C", 0.0, 0.8333, 0.1307], ["C", 0.0, 0.3333, 0.1307], ["Si", 0.1667, 0.6667, 0.1742], ["Si", 0.3333, 0.0, 0.1742], ["Si", 0.1667, 0.1667, 0.1742], ["Si", 0.3333, 0.5, 0.1742], ["Si", 0.5, 0.8333, 0.1742], ["Si", 0.5, 0.3333, 0.1742], ["Si", 0.6667, 0.6667, 0.1742], ["Si", 0.8333, 0.0, 0.1742], ["Si", 0.6667, 0.1667, 0.1742], ["Si", 0.8333, 0.5, 0.1742], ["Si", 0.0, 0.8333, 0.1742], ["Si", 0.0, 0.3333, 0.1742], ["C", 1.0, 0.5, 0.1886], ["C", 0.1667, 0.8333, 0.1886], ["C", 0.0, 0.0, 0.1886], ["C", 0.1667, 0.3333, 0.1886], ["C", 0.3333, 0.6667, 0.1886], ["C", 0.3333, 0.1667, 0.1886], ["C", 0.5, 0.5, 0.1886], ["C", 0.6667, 0.8333, 0.1886], ["C", 0.5, 1.0, 0.1886], ["C", 0.6667, 0.3333, 0.1886], ["C", 0.8333, 0.6667, 0.1886], ["C", 0.8333, 0.1667, 0.1886], ["Si", 1.0, 0.5, 0.2323], ["Si", 0.1667, 0.8333, 0.2323], ["Si", 0.0, 0.0, 0.2323], ["Si", 0.1667, 0.3333, 0.2323], ["Si", 0.3333, 0.6667, 0.2323], ["Si", 0.3333, 0.1667, 0.2323], ["Si", 0.5, 0.5, 0.2323], ["Si", 0.6667, 0.8333, 0.2323], ["Si", 0.5, 1.0, 0.2323], ["Si", 0.6667, 0.3333, 0.2323], ["Si", 0.8333, 0.6667, 0.2323], ["Si", 0.8333, 0.1667, 0.2323], ["C", 0.1667, 0.6667, 0.2468], ["C", 0.3333, 0.0, 0.2468], ["C", 0.1667, 0.1667, 0.2468], ["C", 0.3333, 0.5, 0.2468], ["C", 0.5, 0.8333, 0.2468], ["C", 0.5, 0.3333, 0.2468], ["C", 0.6667, 0.6667, 0.2468], ["C", 0.8333, 0.0, 0.2468], ["C", 0.6667, 0.1667, 0.2468], ["C", 0.8333, 0.5, 0.2468], ["C", 0.0, 0.8333, 0.2468], ["C", 0.0, 0.3333, 0.2468], ["H", 0.1667, 0.6667, 0.2715], ["H", 0.3333, 0.0, 0.2715], ["H", 0.1667, 0.1667, 0.2715], ["H", 0.3333, 0.5, 0.2715], ["H", 0.5, 0.8333, 0.2715], ["H", 0.5, 0.3333, 0.2715], ["H", 0.6667, 0.6667, 0.2715], ["H", 0.8333, 0.0, 0.2715], ["H", 0.6667, 0.1667, 0.2715], ["H", 0.8333, 0.5, 0.2715], ["H", 0.0, 0.8333, 0.2715], ["H", 0.0, 0.3333, 0.2715], ["O", 0.4589, 0.4546, 0.8373], ["Ti", 0.5634, 0.4759, 0.8782], ["O", 0.82, 0.1693, 0.6688], ["O", 0.3152, 0.7904, 0.9032], ["Ti", 0.6858, 0.0608, 0.6979], ["O", 0.527, 0.889, 0.726], ["O", 0.6381, 0.3282, 0.9637], ["O", 0.8357, 0.3609, 0.7766], ["O", 0.9443, 0.8131, 0.7223], ["O", 0.802, 0.0013, 0.8454], ["O", 0.2403, 0.502, 0.8485], ["Ti", 0.8004, 0.9557, 0.8018], ["O", 0.9133, 0.8791, 0.8203], ["O", 0.4957, 0.0182, 0.8651], ["O", 0.3177, 0.1796, 0.6697], ["Ti", 0.2253, 0.6403, 0.8681], ["O", 0.1397, 0.8155, 0.6709], ["O", 0.6374, 0.7875, 0.799], ["O", 0.66, 0.8424, 0.6699], ["Ti", 0.028, 0.7857, 0.818], ["O", 0.1535, 0.326, 0.6692], ["O", 0.4298, 0.9047, 0.7921], ["O", 0.1886, 0.7764, 0.8397], ["Hf", 0.8182, 0.0173, 0.9323], ["O", 0.3141, 0.0621, 0.828], ["O", 0.7319, 0.0709, 0.7803], ["Hf", 0.9997, 0.6731, 0.7023], ["Ti", 0.4928, 0.653, 0.8255], ["O", 0.9427, 0.1514, 0.8992], ["O", 0.9205, 0.6058, 0.8075], ["Ti", 0.4985, 0.728, 0.7033], ["O", 0.9628, 0.3054, 0.7234], ["Ti", 0.3735, 0.9223, 0.8306], ["Ti", 0.2336, 0.1517, 0.8728], ["O", 0.3655, 0.5835, 0.7276], ["Hf", 0.3221, 0.4459, 0.9281], ["O", 0.1769, 0.8299, 0.9631], ["O", 0.1184, 0.3808, 0.7718], ["O", 0.7287, 0.4496, 0.8618], ["Ti", 0.9013, 0.5979, 0.8864], ["O", 0.3185, 0.659, 0.9619], ["Ti", 0.552, 0.0184, 0.7621], ["O", 0.0208, 0.5219, 0.9618], ["Ti", 0.4832, 0.2239, 0.9378], ["O", 0.9703, 0.0787, 0.7746], ["O", 0.1921, 0.5278, 0.909], ["Ti", 0.1758, 0.1695, 0.6937], ["O", 0.0105, 0.5337, 0.8644], ["O", 0.1863, 0.3445, 0.9627], ["O", 0.8084, 0.9961, 0.7174], ["Hf", 0.6681, 0.3506, 0.7504], ["O", 0.0135, 0.5086, 0.6715], ["O", 0.0017, 0.0111, 0.6711], ["O", 0.4761, 0.3637, 0.9171], ["Ti", 0.475, 0.9682, 0.9131], ["Ti", 0.8268, 0.853, 0.7011], ["Hf", 0.3943, 0.4338, 0.7526], ["O", 0.636, 0.2525, 0.8224], ["O", 0.0768, 0.9878, 0.887], ["Ti", 0.6744, 0.6685, 0.9347], ["O", 0.5275, 0.0112, 0.6707], ["O", 0.0016, 0.9964, 0.9593], ["O", 0.4846, 0.0079, 0.9587], ["Ti", 0.1701, 0.6502, 0.9368], ["O", 0.6572, 0.6904, 0.8554], ["O", 0.6023, 0.1901, 0.9104], ["Ti", 0.9337, 0.1852, 0.8598], ["O", 0.1781, 0.0641, 0.7273], ["O", 0.9797, 0.3089, 0.8218], ["O", 0.6552, 0.3622, 0.6689], ["Ti", 0.1311, 0.0579, 0.7667], ["O", 0.3794, 0.5427, 0.7919], ["O", 0.4577, 0.2635, 0.8644], ["O", 0.2363, 0.2833, 0.8975], ["O", 0.1138, 0.8964, 0.7828], ["Hf", 0.1513, 0.47, 0.7057], ["O", 0.3373, 0.6576, 0.6721], ["O", 0.7319, 0.5689, 0.9079], ["O", 0.6831, 0.8328, 0.9618], ["Hf", 0.4616, 0.2702, 0.8129], ["O", 0.8074, 0.8379, 0.9085], ["Hf", 0.1934, 0.3658, 0.8131], ["O", 0.6648, 0.1724, 0.7278], ["O", 0.2792, 0.2495, 0.7848], ["O", 0.5055, 0.5149, 0.6684], ["O", 0.8315, 0.1588, 0.9631], ["O", 0.1219, 0.1918, 0.8434], ["Ti", 0.9306, 0.2562, 0.7622], ["O", 0.7952, 0.5117, 0.7201], ["O", 0.6298, 0.9519, 0.9115], ["O", 0.3182, 0.1574, 0.9639], ["Ti", 0.8285, 0.8413, 0.8642], ["O", 0.5094, 0.5982, 0.9049], ["O", 0.5132, 0.3796, 0.723], ["Ti", 0.6415, 0.4976, 0.6931], ["O", 0.4179, 0.7582, 0.8445], ["O", 0.227, 0.3201, 0.7224], ["Hf", 0.8533, 0.4047, 0.825], ["O", 0.4989, 0.1591, 0.7705], ["O", 0.5684, 0.4292, 0.7794], ["Hf", 0.1229, 0.9353, 0.9295], ["O", 0.5012, 0.5297, 0.9628], ["O", 0.6442, 0.6855, 0.7152], ["O", 0.12, 0.6191, 0.7254], ["O", 0.0436, 0.7183, 0.9151], ["O", 0.8058, 0.2551, 0.8643], ["O", 0.9335, 0.7418, 0.861], ["Ti", 0.6152, 0.2148, 0.8687], ["O", 0.8228, 0.6718, 0.6701], ["O", 0.8095, 0.6683, 0.9626], ["O", 0.3213, 0.0544, 0.9119]]}, "structure_after_r2scan": {"lattice_angstrom": [[9.228, 5.328, 0.0], [-9.228, 5.328, 0.0], [0.0, 0.0, 43.355]], "sites_fractional": [["Si", 0.0025, 0.4999, 0.6334], ["Si", 0.164, 0.8297, 0.6342], ["Si", 0.0001, 1.0, 0.6318], ["Si", 0.1647, 0.3311, 0.6311], ["Si", 0.3341, 0.6642, 0.6335], ["Si", 0.334, 0.1685, 0.6311], ["Si", 0.4997, 0.5019, 0.6316], ["Si", 0.6664, 0.8347, 0.6315], ["Si", 0.503, 0.0011, 0.6329], ["Si", 0.6659, 0.3369, 0.6315], ["Si", 0.8339, 0.6677, 0.6319], ["Si", 0.8322, 0.1678, 0.6311], ["C", 0.1687, 0.6664, 0.6187], ["C", 0.333, 0.9987, 0.6195], ["C", 0.1656, 0.1654, 0.617], ["C", 0.3322, 0.4989, 0.6177], ["C", 0.4988, 0.8322, 0.6181], ["C", 0.4992, 0.3351, 0.617], ["C", 0.6677, 0.6683, 0.6175], ["C", 0.8337, 0.0005, 0.6176], ["C", 0.666, 0.1693, 0.6175], ["C", 0.8363, 0.5019, 0.6182], ["C", 0.0003, 0.8337, 0.618], ["C", 0.9995, 0.3338, 0.6177], ["Si", 0.1673, 0.6666, 0.5747], ["Si", 0.3331, 0.9992, 0.5748], ["Si", 0.1662, 0.1662, 0.5737], ["Si", 0.3331, 0.4999, 0.5741], ["Si", 0.4992, 0.8327, 0.5743], ["Si", 0.4997, 0.3336, 0.5738], ["Si", 0.667, 0.6671, 0.574], ["Si", 0.8334, 0.9998, 0.574], ["Si", 0.6663, 0.1673, 0.5741], ["Si", 0.8344, 0.5004, 0.5743], ["Si", 0.0, 0.8332, 0.5743], ["Si", 0.9998, 0.3338, 0.5741], ["C", 0.1667, 0.5, 0.5596], ["C", 0.3333, 0.8333, 0.5596], ["C", 0.1667, 1.0, 0.5596], ["C", 0.3333, 0.3333, 0.5596], ["C", 0.5, 0.6667, 0.5596], ["C", 0.5, 0.1667, 0.5596], ["C", 0.6667, 0.5, 0.5596], ["C", 0.8333, 0.8333, 0.5596], ["C", 0.6667, 1.0, 0.5596], ["C", 0.8333, 0.3333, 0.5596], ["C", 0.0, 0.6667, 0.5596], ["C", 0.0, 0.1667, 0.5596], ["Si", 0.1667, 0.5, 0.5159], ["Si", 0.3333, 0.8333, 0.5159], ["Si", 0.1667, 1.0, 0.5159], ["Si", 0.3333, 0.3333, 0.5159], ["Si", 0.5, 0.6667, 0.5159], ["Si", 0.5, 0.1667, 0.5159], ["Si", 0.6667, 0.5, 0.5159], ["Si", 0.8333, 0.8333, 0.5159], ["Si", 0.6667, 1.0, 0.5159], ["Si", 0.8333, 0.3333, 0.5159], ["Si", 0.0, 0.6667, 0.5159], ["Si", 0.0, 0.1667, 0.5159], ["C", 0.1667, 0.6667, 0.5014], ["C", 0.3333, 0.0, 0.5014], ["C", 0.1667, 0.1667, 0.5014], ["C", 0.3333, 0.5, 0.5014], ["C", 0.5, 0.8333, 0.5014], ["C", 0.5, 0.3333, 0.5014], ["C", 0.6667, 0.6667, 0.5014], ["C", 0.8333, 0.0, 0.5014], ["C", 0.6667, 0.1667, 0.5014], ["C", 0.8333, 0.5, 0.5014], ["C", 0.0, 0.8333, 0.5014], ["C", 0.0, 0.3333, 0.5014], ["Si", 0.1667, 0.6667, 0.4578], ["Si", 0.3333, 0.0, 0.4578], ["Si", 0.1667, 0.1667, 0.4578], ["Si", 0.3333, 0.5, 0.4578], ["Si", 0.5, 0.8333, 0.4578], ["Si", 0.5, 0.3333, 0.4578], ["Si", 0.6667, 0.6667, 0.4578], ["Si", 0.8333, 0.0, 0.4578], ["Si", 0.6667, 0.1667, 0.4578], ["Si", 0.8333, 0.5, 0.4578], ["Si", 0.0, 0.8333, 0.4578], ["Si", 0.0, 0.3333, 0.4578], ["C", 1.0, 0.5, 0.4435], ["C", 0.1667, 0.8333, 0.4435], ["C", 0.0, 0.0, 0.4435], ["C", 0.1667, 0.3333, 0.4435], ["C", 0.3333, 0.6667, 0.4435], ["C", 0.3333, 0.1667, 0.4435], ["C", 0.5, 0.5, 0.4435], ["C", 0.6667, 0.8333, 0.4435], ["C", 0.5, 1.0, 0.4435], ["C", 0.6667, 0.3333, 0.4435], ["C", 0.8333, 0.6667, 0.4435], ["C", 0.8333, 0.1667, 0.4435], ["Si", 1.0, 0.5, 0.3998], ["Si", 0.1667, 0.8333, 0.3998], ["Si", 0.0, 0.0, 0.3998], ["Si", 0.1667, 0.3333, 0.3998], ["Si", 0.3333, 0.6667, 0.3998], ["Si", 0.3333, 0.1667, 0.3998], ["Si", 0.5, 0.5, 0.3998], ["Si", 0.6667, 0.8333, 0.3998], ["Si", 0.5, 1.0, 0.3998], ["Si", 0.6667, 0.3333, 0.3998], ["Si", 0.8333, 0.6667, 0.3998], ["Si", 0.8333, 0.1667, 0.3998], ["C", 0.1667, 0.6667, 0.3852], ["C", 0.3333, 0.0, 0.3852], ["C", 0.1667, 0.1667, 0.3852], ["C", 0.3333, 0.5, 0.3852], ["C", 0.5, 0.8333, 0.3852], ["C", 0.5, 0.3333, 0.3852], ["C", 0.6667, 0.6667, 0.3852], ["C", 0.8333, 0.0, 0.3852], ["C", 0.6667, 0.1667, 0.3852], ["C", 0.8333, 0.5, 0.3852], ["C", 0.0, 0.8333, 0.3852], ["C", 0.0, 0.3333, 0.3852], ["H", 0.1667, 0.6667, 0.3606], ["H", 0.3333, 0.0, 0.3606], ["H", 0.1667, 0.1667, 0.3606], ["H", 0.3333, 0.5, 0.3606], ["H", 0.5, 0.8333, 0.3606], ["H", 0.5, 0.3333, 0.3606], ["H", 0.6667, 0.6667, 0.3606], ["H", 0.8333, 0.0, 0.3606], ["H", 0.6667, 0.1667, 0.3606], ["H", 0.8333, 0.5, 0.3606], ["H", 0.0, 0.8333, 0.3606], ["H", 0.0, 0.3333, 0.3606], ["Si", 0.0027, 0.5004, 0.9997], ["Si", 0.1672, 0.8321, 0.0001], ["Si", 0.0011, 0.9993, 0.9992], ["Si", 0.1692, 0.3349, 0.0001], ["Si", 0.3333, 0.6667, 0.0006], ["Si", 0.3326, 0.169, 0.0018], ["Si", 0.5012, 0.502, 0.0009], ["Si", 0.6689, 0.8308, 0.0002], ["Si", 0.4973, 0.0009, 0.997], ["Si", 0.6636, 0.332, 0.0001], ["Si", 0.8332, 0.6665, 0.0003], ["Si", 0.8328, 0.1654, 0.9999], ["C", 0.1675, 0.6671, 0.0151], ["C", 0.3334, 0.0002, 0.014], ["C", 0.1646, 0.166, 0.0145], ["C", 0.3346, 0.5016, 0.015], ["C", 0.5018, 0.8357, 0.0126], ["C", 0.5001, 0.3352, 0.0154], ["C", 0.6674, 0.6661, 0.0154], ["C", 0.8345, 0.999, 0.0142], ["C", 0.6649, 0.1652, 0.0134], ["C", 0.8336, 0.4988, 0.0134], ["C", 0.0011, 0.8335, 0.014], ["C", 0.0002, 0.3327, 0.0138], ["Si", 0.1667, 0.6667, 0.0582], ["Si", 0.3336, 0.9997, 0.0577], ["Si", 0.1657, 0.1662, 0.058], ["Si", 0.3336, 0.5003, 0.0582], ["Si", 0.5005, 0.8344, 0.0573], ["Si", 0.5002, 0.3339, 0.0584], ["Si", 0.6667, 0.6665, 0.0584], ["Si", 0.8338, 0.9996, 0.0578], ["Si", 0.6657, 0.1658, 0.0574], ["Si", 0.8333, 0.4995, 0.0576], ["Si", 0.0002, 0.8336, 0.0578], ["Si", 0.0, 0.3332, 0.0577], ["C", 0.1667, 0.5, 0.0725], ["C", 0.3333, 0.8333, 0.0725], ["C", 0.1667, 1.0, 0.0725], ["C", 0.3333, 0.3333, 0.0725], ["C", 0.5, 0.6667, 0.0725], ["C", 0.5, 0.1667, 0.0725], ["C", 0.6667, 0.5, 0.0725], ["C", 0.8333, 0.8333, 0.0725], ["C", 0.6667, 1.0, 0.0725], ["C", 0.8333, 0.3333, 0.0725], ["C", 0.0, 0.6667, 0.0725], ["C", 0.0, 0.1667, 0.0725], ["Si", 0.1667, 0.5, 0.1162], ["Si", 0.3333, 0.8333, 0.1162], ["Si", 0.1667, 1.0, 0.1162], ["Si", 0.3333, 0.3333, 0.1162], ["Si", 0.5, 0.6667, 0.1162], ["Si", 0.5, 0.1667, 0.1162], ["Si", 0.6667, 0.5, 0.1162], ["Si", 0.8333, 0.8333, 0.1162], ["Si", 0.6667, 1.0, 0.1162], ["Si", 0.8333, 0.3333, 0.1162], ["Si", 0.0, 0.6667, 0.1162], ["Si", 0.0, 0.1667, 0.1162], ["C", 0.1667, 0.6667, 0.1307], ["C", 0.3333, 0.0, 0.1307], ["C", 0.1667, 0.1667, 0.1307], ["C", 0.3333, 0.5, 0.1307], ["C", 0.5, 0.8333, 0.1307], ["C", 0.5, 0.3333, 0.1307], ["C", 0.6667, 0.6667, 0.1307], ["C", 0.8333, 0.0, 0.1307], ["C", 0.6667, 0.1667, 0.1307], ["C", 0.8333, 0.5, 0.1307], ["C", 0.0, 0.8333, 0.1307], ["C", 0.0, 0.3333, 0.1307], ["Si", 0.1667, 0.6667, 0.1742], ["Si", 0.3333, 0.0, 0.1742], ["Si", 0.1667, 0.1667, 0.1742], ["Si", 0.3333, 0.5, 0.1742], ["Si", 0.5, 0.8333, 0.1742], ["Si", 0.5, 0.3333, 0.1742], ["Si", 0.6667, 0.6667, 0.1742], ["Si", 0.8333, 0.0, 0.1742], ["Si", 0.6667, 0.1667, 0.1742], ["Si", 0.8333, 0.5, 0.1742], ["Si", 0.0, 0.8333, 0.1742], ["Si", 0.0, 0.3333, 0.1742], ["C", 1.0, 0.5, 0.1886], ["C", 0.1667, 0.8333, 0.1886], ["C", 0.0, 0.0, 0.1886], ["C", 0.1667, 0.3333, 0.1886], ["C", 0.3333, 0.6667, 0.1886], ["C", 0.3333, 0.1667, 0.1886], ["C", 0.5, 0.5, 0.1886], ["C", 0.6667, 0.8333, 0.1886], ["C", 0.5, 1.0, 0.1886], ["C", 0.6667, 0.3333, 0.1886], ["C", 0.8333, 0.6667, 0.1886], ["C", 0.8333, 0.1667, 0.1886], ["Si", 1.0, 0.5, 0.2323], ["Si", 0.1667, 0.8333, 0.2323], ["Si", 0.0, 0.0, 0.2323], ["Si", 0.1667, 0.3333, 0.2323], ["Si", 0.3333, 0.6667, 0.2323], ["Si", 0.3333, 0.1667, 0.2323], ["Si", 0.5, 0.5, 0.2323], ["Si", 0.6667, 0.8333, 0.2323], ["Si", 0.5, 1.0, 0.2323], ["Si", 0.6667, 0.3333, 0.2323], ["Si", 0.8333, 0.6667, 0.2323], ["Si", 0.8333, 0.1667, 0.2323], ["C", 0.1667, 0.6667, 0.2468], ["C", 0.3333, 0.0, 0.2468], ["C", 0.1667, 0.1667, 0.2468], ["C", 0.3333, 0.5, 0.2468], ["C", 0.5, 0.8333, 0.2468], ["C", 0.5, 0.3333, 0.2468], ["C", 0.6667, 0.6667, 0.2468], ["C", 0.8333, 0.0, 0.2468], ["C", 0.6667, 0.1667, 0.2468], ["C", 0.8333, 0.5, 0.2468], ["C", 0.0, 0.8333, 0.2468], ["C", 0.0, 0.3333, 0.2468], ["H", 0.1667, 0.6667, 0.2715], ["H", 0.3333, 0.0, 0.2715], ["H", 0.1667, 0.1667, 0.2715], ["H", 0.3333, 0.5, 0.2715], ["H", 0.5, 0.8333, 0.2715], ["H", 0.5, 0.3333, 0.2715], ["H", 0.6667, 0.6667, 0.2715], ["H", 0.8333, 0.0, 0.2715], ["H", 0.6667, 0.1667, 0.2715], ["H", 0.8333, 0.5, 0.2715], ["H", 0.0, 0.8333, 0.2715], ["H", 0.0, 0.3333, 0.2715], ["O", 0.4613, 0.4449, 0.845], ["Ti", 0.5791, 0.4782, 0.879], ["O", 0.8219, 0.1597, 0.6686], ["O", 0.3099, 0.7743, 0.9035], ["Ti", 0.6828, 0.0376, 0.6951], ["O", 0.5323, 0.8593, 0.7235], ["O", 0.6394, 0.3198, 0.9624], ["O", 0.8287, 0.3253, 0.7753], ["O", 0.9608, 0.8187, 0.7238], ["O", 0.8113, 0.9699, 0.8436], ["O", 0.2143, 0.4516, 0.8491], ["Ti", 0.8107, 0.9243, 0.8005], ["O", 0.9361, 0.8555, 0.8197], ["O", 0.4908, 0.9756, 0.862], ["O", 0.3282, 0.1793, 0.6688], ["Ti", 0.2099, 0.5886, 0.869], ["O", 0.1416, 0.809, 0.6712], ["O", 0.6585, 0.7506, 0.7975], ["O", 0.667, 0.8406, 0.67], ["Ti", 0.0467, 0.7531, 0.8159], ["O", 0.1583, 0.3205, 0.6689], ["O", 0.4514, 0.853, 0.7904], ["O", 0.1885, 0.716, 0.8381], ["Hf", 0.8206, 0.0059, 0.9335], ["O", 0.3009, 0.9693, 0.817], ["O", 0.7384, 0.037, 0.779], ["Hf", 0.0076, 0.663, 0.7026], ["Ti", 0.5121, 0.6217, 0.826], ["O", 0.934, 0.1331, 0.8989], ["O", 0.9275, 0.5718, 0.8071], ["Ti", 0.5, 0.6944, 0.7014], ["O", 0.9658, 0.2967, 0.7225], ["Ti", 0.3795, 0.8582, 0.8288], ["Ti", 0.238, 0.1289, 0.8797], ["O", 0.3716, 0.5541, 0.7271], ["Hf", 0.3266, 0.4245, 0.9286], ["O", 0.1645, 0.8227, 0.962], ["O", 0.115, 0.3413, 0.7713], ["O", 0.714, 0.4113, 0.8638], ["Ti", 0.893, 0.5572, 0.8858], ["O", 0.325, 0.6665, 0.9626], ["Ti", 0.5583, 0.9749, 0.7603], ["O", 0.0241, 0.5133, 0.9621], ["Ti", 0.4832, 0.2087, 0.9383], ["O", 0.9694, 0.0385, 0.7717], ["O", 0.2005, 0.5115, 0.9105], ["Ti", 0.1811, 0.1553, 0.6925], ["O", 0.9972, 0.4836, 0.866], ["O", 0.1885, 0.3442, 0.963], ["O", 0.8202, 0.9896, 0.7172], ["Hf", 0.6654, 0.3181, 0.7484], ["O", 0.014, 0.5032, 0.6715], ["O", 0.0051, 0.003, 0.6706], ["O", 0.4721, 0.3362, 0.911], ["Ti", 0.4742, 0.9406, 0.9141], ["Ti", 0.8366, 0.8481, 0.7008], ["Hf", 0.3828, 0.391, 0.7539], ["O", 0.6282, 0.2234, 0.8204], ["O", 0.0573, 0.9511, 0.8823], ["Ti", 0.6811, 0.6601, 0.9355], ["O", 0.5266, 0.0045, 0.6701], ["O", 0.9984, 0.9912, 0.9601], ["O", 0.4818, 0.0062, 0.9584], ["Ti", 0.1737, 0.6398, 0.9373], ["O", 0.6807, 0.6757, 0.857], ["O", 0.5702, 0.1503, 0.9071], ["Ti", 0.9322, 0.1566, 0.8589], ["O", 0.2051, 0.0527, 0.7239], ["O", 0.9727, 0.275, 0.8206], ["O", 0.6597, 0.36, 0.6687], ["Ti", 0.11, 0.9954, 0.7598], ["O", 0.3816, 0.4968, 0.7938], ["O", 0.4123, 0.1862, 0.8554], ["O", 0.2177, 0.2601, 0.9003], ["O", 0.1021, 0.8403, 0.777], ["Hf", 0.1561, 0.456, 0.7054], ["O", 0.3408, 0.6491, 0.6719], ["O", 0.7409, 0.5591, 0.9094], ["O", 0.6822, 0.822, 0.9622], ["Hf", 0.431, 0.1812, 0.8061], ["O", 0.8357, 0.8305, 0.9124], ["Hf", 0.1853, 0.3227, 0.8133], ["O", 0.67, 0.1455, 0.7268], ["O", 0.2631, 0.1979, 0.7831], ["O", 0.512, 0.5187, 0.6694], ["O", 0.8286, 0.1502, 0.9626], ["O", 0.1159, 0.1616, 0.8446], ["Ti", 0.9282, 0.2255, 0.7597], ["O", 0.7994, 0.498, 0.7213], ["O", 0.6274, 0.9244, 0.9122], ["O", 0.3364, 0.1801, 0.9643], ["Ti", 0.8671, 0.8297, 0.862], ["O", 0.5186, 0.5891, 0.9071], ["O", 0.5171, 0.3659, 0.7224], ["Ti", 0.6496, 0.492, 0.6941], ["O", 0.4217, 0.7048, 0.8453], ["O", 0.218, 0.2937, 0.7221], ["Hf", 0.8454, 0.3665, 0.8239], ["O", 0.494, 0.1076, 0.7675], ["O", 0.5494, 0.3701, 0.7789], ["Hf", 0.0649, 0.8826, 0.9278], ["O", 0.5079, 0.5145, 0.9627], ["O", 0.6608, 0.6774, 0.7147], ["O", 0.1306, 0.6104, 0.7248], ["O", 0.0337, 0.6828, 0.9141], ["O", 0.7845, 0.2087, 0.8612], ["O", 0.9403, 0.7003, 0.8589], ["Ti", 0.5946, 0.1736, 0.8646], ["O", 0.8308, 0.6677, 0.6706], ["O", 0.8271, 0.6719, 0.9628], ["O", 0.2739, 0.0332, 0.9136]]}, "definitions": "The barrier for holes is the channel's valence edge less the insulator's, and that for electrons is the insulator's conduction edge less the channel's. By our own rule, the glass's valence edge passes over one filled level for every 20 anions, which in oxides usually puts it 0.2 to 0.7 eV under the highest, and with nitrogen can put it further. Its conduction edge passes over up to as many empty levels that are spread over fewer than ten atoms.", "run_times": ["r²SCAN and HSE06 on the channel's crystal (8 atoms): 8 s on 16 vCPUs (Intel Xeon).", "melt, quench and vibrations of the glass with PET-MAD, 6 runs (102 atoms): 1,561 to 2,541 s each on 4 vCPUs (AMD EPYC).", "r²SCAN relaxation of the glass in the DFT code, 6 runs (102 atoms): 176 to 588 s each on 16 vCPUs (AMD EPYC).", "levels of the glass in the DFT code, once with HSE06 and twice with dielectric-dependent PBE0, 6 runs (102 atoms): 340 to 670 s each on 16 vCPUs (AMD EPYC).", "melt and quench of the insulator on the channel with PET-MAD, 10 runs (279 atoms): 821 to 2,908 s each on 16 vCPUs (AMD EPYC, Intel Xeon).", "r²SCAN relaxation of the stack in the DFT code, 10 runs (375 atoms): 236 to 998 s each on 16 vCPUs (AMD EPYC, Intel Xeon)."]}